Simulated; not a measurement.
{"material": "amorphous Ti₀.₈Hf₀.₂O₂ on monolayer WS₂", "family": "amorphous insulators on monolayer channels", "design": {"channel": "WS2", "host": "Ti", "guest": "Hf", "share": 0.2, "nitrogen": 0}, "what": "one cell of amorphous Ti₀.₈Hf₀.₂O₂", "formula": "Hf7Ti28O70", "method": "Quenched from the melt with the learned potential PET-MAD, which also gave the vibrations, and relaxed with its cell in r²SCAN (our DFT code). The gap with vibrations is from one snapshot, so its difference from the gap at rest is noisy. A gap is at Γ. It passes over one filled level for every 20 anions, and up to as many empty ones that are spread over fewer than ten atoms. The number of empty levels that are passed over is 0 in r²SCAN, 0 in HSE06, and in dielectric-dependent PBE0 0 at rest and 1 in the snapshot. So those four gaps may not all end on the same level. With no empty level passed over in each, and the same filled ones, the gaps would be 3.30, 4.51, 4.94 and 4.44 eV. Our DFT code is version 0.2.0, and VASP is version 6.6.1, in our patched build r10. PET-MAD gives forces in two ways, as the gradient of its energy and by a quicker direct prediction, which needn't agree with it. This cell was quenched with the gradient, and the glasses in the method's own check against measurements with the direct forces. The optical permittivity is from r²SCAN in VASP.", "check_against_measurements": {"summary": "This method failed its check, against 20 barriers for holes by photoemission on MoS₂ and WS₂ of one or more layers. A change of insulator was 1.31 eV off (root mean square), where 0.5 was allowed and predicting no change gives 1.28. The values were 1.0 eV off, and the worst, one each of TiO₂ and ZnO, 2.5 eV. Three changes of channel on silica were 0.95 eV off, against 0.57. Six conduction edges by internal photoemission were from 0.4 eV too low to 1.4 eV too high. These figures are from before hydrogen was tethered to the anions in the melt. The channel's gap, which the barrier for electrons subtracts, is unchecked, as are the density, the permittivity and the bonds.", "properties": {}}, "caveats": ["By our own rule, a cell is partly crystallised if its cations' strongest Bragg peak is over half a perfect crystal's. Glassy ones have 0.15 to 0.4 of it, and some lie between.", "The hybrid's gaps of these glasses can miss those of real films by about 2 eV either way. Silica's is 9.9 eV against a measured 8.9 (Afanas'ev and Stesmans, 2000)."], "quench_ps": 13.8, "partly_crystallised": false, "density_g_cm3": 4.513, "optical_permittivity_zz": 4.643, "gap_ev": {"r2scan": 3.3, "hse06": 4.515, "dielectric_dependent_pbe0": 4.945, "dielectric_dependent_pbe0_with_vibrations": 4.583}, "cations": {"Hf": {"anions_around": 6.571, "median_bond_angstrom": 2.115}, "Ti": {"anions_around": 5.393, "median_bond_angstrom": 1.933}}, "largest_force_left_ev_angstrom": 0.039, "structure_from_learned_potential": {"lattice_angstrom": [[11.063, 0.0, 0.0], [0.0, 11.063, 0.0], [0.0, 0.0, 11.063]], "sites_fractional": [["O", 0.0916, 0.6141, 0.3113], ["O", 0.9374, 0.116, 0.9276], ["O", 0.2816, 0.4399, 0.6832], ["O", 0.7075, 0.2027, 0.9655], ["O", 0.4742, 0.3849, 0.5415], ["O", 0.0542, 0.1453, 0.1487], ["O", 0.3586, 0.3749, 0.94], ["Ti", 0.875, 0.8372, 0.4751], ["Ti", 0.8849, 0.3309, 0.4333], ["O", 0.5093, 0.78, 0.9013], ["Ti", 0.765, 0.0587, 0.9294], ["O", 0.7578, 0.4229, 0.5672], ["O", 0.142, 0.7042, 0.1215], ["Ti", 0.8423, 0.6003, 0.0559], ["Ti", 0.3928, 0.4662, 0.3704], ["O", 0.9893, 0.2033, 0.3906], ["Ti", 0.2572, 0.469, 0.8515], ["O", 0.6097, 0.42, 0.9073], ["O", 0.8232, 0.9966, 0.0819], ["O", 0.0042, 0.863, 0.7584], ["Ti", 0.1043, 0.7943, 0.2632], ["Ti", 0.9978, 0.0254, 0.0633], ["Ti", 0.8816, 0.9723, 0.7004], ["O", 0.1733, 0.5887, 0.919], ["O", 0.3313, 0.5564, 0.2415], ["O", 0.3642, 0.8906, 0.4625], ["Ti", 0.7435, 0.5845, 0.5983], ["O", 0.8732, 0.2227, 0.5638], ["O", 0.6086, 0.5582, 0.7119], ["O", 0.1843, 0.0064, 0.6138], ["Hf", 0.4546, 0.1765, 0.1942], ["O", 0.9891, 0.8987, 0.1978], ["O", 0.1024, 0.9222, 0.9781], ["O", 0.035, 0.7963, 0.428], ["Ti", 0.0466, 0.1282, 0.541], ["O", 0.1411, 0.5865, 0.5729], ["Hf", 0.1626, 0.9753, 0.7981], ["O", 0.4199, 0.7351, 0.6418], ["O", 0.5051, 0.7845, 0.3322], ["Hf", 0.1325, 0.2495, 0.275], ["O", 0.8588, 0.7034, 0.1823], ["O", 0.1922, 0.131, 0.8927], ["O", 0.6338, 0.1873, 0.5456], ["Ti", 0.2601, 0.2478, 0.0003], ["Ti", 0.558, 0.2742, 0.9406], ["Ti", 0.4601, 0.651, 0.2028], ["Hf", 0.5383, 0.0489, 0.7273], ["O", 0.7531, 0.0879, 0.7431], ["O", 0.226, 0.7981, 0.8339], ["O", 0.2796, 0.1835, 0.1725], ["Ti", 0.6462, 0.4106, 0.2286], ["O", 0.7563, 0.3434, 0.33], ["Ti", 0.5151, 0.7995, 0.5134], ["Ti", 0.0243, 0.2389, 0.8156], ["O", 0.4802, 0.3073, 0.3289], ["O", 0.7992, 0.8978, 0.8485], ["O", 0.4199, 0.1774, 0.0016], ["O", 0.7789, 0.8832, 0.3495], ["O", 0.7365, 0.4952, 0.1248], ["O", 0.6226, 0.6774, 0.5193], ["O", 0.8527, 0.6183, 0.716], ["O", 0.188, 0.373, 0.1263], ["Ti", 0.3849, 0.7891, 0.7933], ["Hf", 0.5759, 0.5933, 0.8987], ["O", 0.8866, 0.3133, 0.7899], ["O", 0.4225, 0.0864, 0.3634], ["O", 0.9956, 0.4461, 0.4913], ["O", 0.3785, 0.9581, 0.7761], ["O", 0.9587, 0.7129, 0.949], ["O", 0.8609, 0.6589, 0.4805], ["Hf", 0.7418, 0.2733, 0.6804], ["Ti", 0.5388, 0.8904, 0.0374], ["O", 0.2369, 0.3765, 0.4134], ["O", 0.7458, 0.6574, 0.9222], ["O", 0.0127, 0.3921, 0.2698], ["O", 0.1018, 0.2745, 0.634], ["O", 0.5745, 0.9251, 0.5992], ["O", 0.6651, 0.8266, 0.1055], ["Ti", 0.4946, 0.2291, 0.4875], ["O", 0.1844, 0.1272, 0.4231], ["O", 0.937, 0.9929, 0.532], ["Ti", 0.8115, 0.8593, 0.1917], ["O", 0.511, 0.5909, 0.0667], ["Ti", 0.0276, 0.6186, 0.4635], ["O", 0.2373, 0.8838, 0.2703], ["O", 0.4127, 0.8063, 0.13], ["O", 0.3806, 0.5868, 0.4735], ["O", 0.0147, 0.0906, 0.7214], ["O", 0.9748, 0.5059, 0.0592], ["Ti", 0.4051, 0.9081, 0.2836], ["Ti", 0.0905, 0.4984, 0.1717], ["Ti", 0.16, 0.4155, 0.5587], ["Ti", 0.3041, 0.0375, 0.503], ["O", 0.8101, 0.836, 0.6286], ["Hf", 0.4395, 0.5406, 0.6385], ["O", 0.3966, 0.5905, 0.8183], ["O", 0.1365, 0.3469, 0.8829], ["O", 0.4061, 0.1304, 0.6006], ["O", 0.5897, 0.0033, 0.9112], ["O", 0.5674, 0.2275, 0.7723], ["Ti", 0.1205, 0.7387, 0.9652], ["O", 0.5729, 0.3014, 0.1235], ["Ti", 0.867, 0.7498, 0.8145], ["O", 0.5496, 0.5307, 0.3012], ["O", 0.5055, 0.0041, 0.1669]]}, "structure_after_r2scan": {"lattice_angstrom": [[11.132, -0.302, -0.079], [-0.302, 11.065, 0.103], [-0.079, 0.103, 11.091]], "sites_fractional": [["O", 0.0785, 0.6099, 0.3119], ["O", 0.9469, 0.1117, 0.9212], ["O", 0.2781, 0.4474, 0.6806], ["O", 0.7316, 0.2074, 0.9636], ["O", 0.4741, 0.3911, 0.5474], ["O", 0.06, 0.1401, 0.1442], ["O", 0.3476, 0.3933, 0.9479], ["Ti", 0.8771, 0.8372, 0.474], ["Ti", 0.9001, 0.3187, 0.4121], ["O", 0.5088, 0.7822, 0.9041], ["Ti", 0.7673, 0.0585, 0.9264], ["O", 0.7396, 0.434, 0.5891], ["O", 0.1396, 0.6954, 0.1209], ["Ti", 0.8379, 0.5971, 0.0615], ["Ti", 0.3901, 0.4683, 0.3718], ["O", 0.9974, 0.1871, 0.386], ["Ti", 0.2519, 0.4779, 0.848], ["O", 0.6011, 0.4209, 0.9229], ["O", 0.8283, 0.9924, 0.0768], ["O", 0.0014, 0.8623, 0.7613], ["Ti", 0.0976, 0.7873, 0.2592], ["Ti", 0.0023, 0.0197, 0.0585], ["Ti", 0.8791, 0.9686, 0.6998], ["O", 0.1641, 0.5922, 0.9089], ["O", 0.3298, 0.5581, 0.2441], ["O", 0.3585, 0.8817, 0.4605], ["Ti", 0.7356, 0.5923, 0.6075], ["O", 0.8703, 0.2295, 0.5512], ["O", 0.6049, 0.5698, 0.7265], ["O", 0.187, 0.0057, 0.6112], ["Hf", 0.4543, 0.1746, 0.192], ["O", 0.9905, 0.8937, 0.1912], ["O", 0.1062, 0.9212, 0.9766], ["O", 0.0316, 0.7947, 0.4229], ["Ti", 0.0602, 0.1233, 0.5384], ["O", 0.1344, 0.591, 0.5714], ["Hf", 0.1628, 0.9778, 0.7971], ["O", 0.4137, 0.7393, 0.6424], ["O", 0.5053, 0.7893, 0.3339], ["Hf", 0.1364, 0.2471, 0.271], ["O", 0.8547, 0.7016, 0.1849], ["O", 0.2017, 0.1329, 0.8863], ["O", 0.6299, 0.1859, 0.554], ["Ti", 0.2626, 0.2559, 0.997], ["Ti", 0.5792, 0.2659, 0.9457], ["Ti", 0.4626, 0.6528, 0.2061], ["Hf", 0.5497, 0.0565, 0.7148], ["O", 0.7566, 0.0845, 0.7394], ["O", 0.229, 0.8065, 0.8365], ["O", 0.2829, 0.1974, 0.1671], ["Ti", 0.6419, 0.4066, 0.2418], ["O", 0.7526, 0.346, 0.3435], ["Ti", 0.5107, 0.8017, 0.5113], ["Ti", 0.0286, 0.233, 0.8125], ["O", 0.4775, 0.3052, 0.3316], ["O", 0.7989, 0.8966, 0.8467], ["O", 0.4262, 0.1923, 0.9991], ["O", 0.7835, 0.8823, 0.3473], ["O", 0.7298, 0.4953, 0.1365], ["O", 0.6017, 0.669, 0.5282], ["O", 0.8506, 0.6214, 0.7252], ["O", 0.1803, 0.3786, 0.1264], ["Ti", 0.3856, 0.7947, 0.793], ["Hf", 0.5693, 0.5942, 0.9061], ["O", 0.9001, 0.3124, 0.7821], ["O", 0.4168, 0.0722, 0.3514], ["O", 0.9923, 0.4425, 0.4883], ["O", 0.3937, 0.9607, 0.7707], ["O", 0.9583, 0.7129, 0.9558], ["O", 0.8544, 0.6585, 0.4864], ["Hf", 0.7544, 0.2756, 0.6751], ["Ti", 0.5379, 0.8901, 0.0391], ["O", 0.2326, 0.3765, 0.4105], ["O", 0.7421, 0.6586, 0.9326], ["O", 0.0095, 0.3785, 0.2708], ["O", 0.1067, 0.2728, 0.6231], ["O", 0.577, 0.9289, 0.5902], ["O", 0.6585, 0.8259, 0.1146], ["Ti", 0.4965, 0.2421, 0.4938], ["O", 0.194, 0.1255, 0.4187], ["O", 0.9414, 0.9903, 0.5318], ["Ti", 0.8112, 0.8564, 0.1903], ["O", 0.5067, 0.5905, 0.073], ["Ti", 0.018, 0.6171, 0.4652], ["O", 0.2334, 0.8785, 0.2653], ["O", 0.4099, 0.8022, 0.1297], ["O", 0.3713, 0.5843, 0.4745], ["O", 0.0198, 0.0873, 0.7159], ["O", 0.9668, 0.5025, 0.0643], ["Ti", 0.4007, 0.9047, 0.2802], ["Ti", 0.0861, 0.4973, 0.1717], ["Ti", 0.1598, 0.4217, 0.5528], ["Ti", 0.3064, 0.0301, 0.4958], ["O", 0.8044, 0.8342, 0.625], ["Hf", 0.4424, 0.5509, 0.6397], ["O", 0.3943, 0.5941, 0.8192], ["O", 0.1374, 0.3443, 0.8823], ["O", 0.4091, 0.1284, 0.5926], ["O", 0.5976, 0.0088, 0.9145], ["O", 0.5824, 0.2297, 0.7755], ["Ti", 0.1212, 0.7383, 0.9649], ["O", 0.593, 0.2859, 0.1349], ["Ti", 0.8661, 0.7495, 0.8225], ["O", 0.5463, 0.5301, 0.3062], ["O", 0.4982, 0.0049, 0.1577]]}, "run_times": ["r²SCAN and HSE06 on the channel in our DFT code, 2 runs (3 to 12 atoms): 22 to 28 s each on 16 vCPUs (AMD EPYC, Intel Xeon).", "melt and quench of the film with PET-MAD, 16 runs (132 atoms): 1,575 to 3,360 s each on 4 vCPUs (AMD EPYC).", "relaxation of the sheet on the film with PET-MAD and D3, 16 runs (168 atoms): 406 to 713 s each on 4 vCPUs (AMD EPYC).", "r²SCAN+rVV10 relaxation of the stack in our DFT code, 16 runs (168 atoms): 66 to 275 s each on 16 vCPUs (AMD EPYC, Intel Xeon).", "melt, quench and vibrations of the glass with PET-MAD, on its energy's gradient, 6 runs (105 atoms): 3,963 to 4,126 s each on 4 vCPUs (AMD EPYC).", "r²SCAN relaxation of the glass in our DFT code, 6 runs (105 atoms): 159 to 551 s each on 16 vCPUs (AMD EPYC, Intel Xeon).", "levels of the glass in our DFT code, once with HSE06 and twice with dielectric-dependent PBE0, 6 runs (105 atoms): 315 to 553 s each on 16 vCPUs (AMD EPYC, Intel Xeon)."]}